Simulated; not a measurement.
{"formula": "MgSeO4", "space_group": "Pnma", "property": "point defect", "of": {"defect": "Zn on Mg's site"}, "method": {"name": "HSE06 supercell at one k-point, with the atoms held where r²SCAN left them after a search in PBEsol, and corrected for its size", "program": "VASP 6.6.1, with our DFT code for the band gap and the permittivities, and pydefect 0.10.1 for the correction"}, "notes": ["Charges from +4 to −2 were calculated, in a supercell of 96 atoms whose images lie 11.3 Å apart. There, at one mean-value k-point, away from Γ, VASP relaxed 22 defect structures with PBEsol, and then, with r²SCAN, the best at each charge that the defect held. A relaxation stops, often at its first step in the second functional, once it is predicted to gain under 4 meV more in the first or 8 meV in the second, and that gain is counted. One that runs out of steps may have up to 50 meV left. The size correction (after Kumagai and Oba) uses a static permittivity of 7.2 to 8.5 by axis.", "An electron that might trap itself beside it wasn't sought.", "The remaining notes are on the crystal's structure and ground state.", "The gap in r²SCAN is typically 20 to 30% too narrow, by our tests."], "caution": "Some of these results are doubtful; see the notes after them.", "structure": {"cell": {"a": 9.035, "b": 6.712, "c": 4.918}, "sites": [["Mg", "4a", 0, 0, 0], ["Se", "4c", 0.1808, 0.25, 0.4756], ["O", "4c", 0.1219, 0.25, 0.7941], ["O", "4c", 0.3644, 0.25, 0.4444], ["O", "8d", 0.1247, 0.0467, 0.3281]], "relaxed_in": "r²SCAN", "starting_structure": "a calculated one from the Materials Project"}, "values": {"stable_charges": null, "transition_levels": null}, "ground_state": {"method": "r²SCAN", "program": "our DFT code", "energy_above_hull_meV_per_atom": 0, "magnetic_order": "none"}, "notes_on_the_results": {"notes": ["VASP then ran HSE06 on two of the defect's structures and on the perfect cell, with the atoms held. Those are the states that were stable in r²SCAN or might become so, and the hybrid hasn't tested any other charge. The valence-band top is the perfect cell's highest level, moved by r²SCAN's step from its k-point to the true top, and the gap of 5.6 eV is HSE06's by our DFT code.", "Its levels in HSE06 aren't settled, since the study in r²SCAN, with self-interaction taken out, traps a hole on it, and the hybrid binds it less than that study does, and by under 0.6 eV if at all, on a structure from that study.", "Counting from the valence-band top, the study from r²SCAN's energies, in the same gap, has (+1/0) at 0.94 eV. That study's energy at a charge of +1 isn't plain r²SCAN's, whose self-interaction tends to spread a carrier. The trapped hole's energy is taken from its orbital, as calculated in the same structure without that carrier. Not all of that study's levels are settled.", "These further numbers aren't settled. By HSE06's own states, at +1 and 0, (+1/0) lies 0.20 eV above the valence-band top.", "Another form of this crystal is 2 meV per atom lower, so this one may be unstable to a distortion that this supercell can't hold."], "on_the_method": {"known_error": "This sort of defect wasn't checked systematically, but donors' levels deeper than 0.1 eV were 0.3 eV from measured ones on average, and anion vacancies' 0.5 eV."}}, "run_times": {"this_property": ["Our DFT code, r²SCAN single point (24 atoms, 36 k-points): 13 s on 4 vCPUs (AMD EPYC).", "Our DFT code, HSE06 single point with band energies (24 atoms, 16 k-points, bands at 2 k-points): 80 s on 16 vCPUs (AMD EPYC).", "Our DFT code, r²SCAN single point with band energies (24 atoms, 90 k-points, bands at 4 k-points): 21 s on 4 vCPUs (AMD EPYC).", "Our DFT code, r²SCAN DFPT Γ-point phonons, permittivity and Born charges with their ground state (24 atoms, 36 k-points, further k-points of its own for the field's response): 57 s on 16 vCPUs (AMD EPYC).", "pydefect, finite-size charge corrections, 27 runs: 2 to 6 s each on 4 vCPUs, summing to 83 s.", "Its runs, timed or not, include those on the perfect crystal, and the semilocal search for the defect's structures."]}}